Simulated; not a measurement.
{"formula": "CaTiIr2Al", "space_group": "I-4m2", "property": "optical response and colour of a metal", "method": {"name": "r²SCAN", "program": "dft", "known_error": "In our tests on 21 metals, its reflectance near 633 nm missed the measured one by 4 percentage points in the median, but by 19 to 28 in copper, TiN and AuAl₂, and in an earlier test by 38 in VN."}, "notes": ["The spectrum is that of independent particles, without local fields or spin–orbit coupling. The free electrons' damping isn't calculated, but taken as 0.1 eV. The transitions between bands are smeared by 0.1 eV, and their lifetimes, which would smooth peaks and dips, are left out.", "A reflectance is a flat surface's at normal incidence, and the colour is that of its mirror reflection in daylight. They and ε are means over polarisations. The film is free-standing and has that mean ε, and the sunlight is AM1.5G. The sphere is far smaller than the wavelength, and a value for a range is a mean over photon energy. The dip is the lowest clear local minimum from 390 to 750 nm, and its place is only rough.", "The lowest plasmon is taken as the first energy at which ε₁ rises through zero with an ε₂ under 2, or under 5 if that zero is sharp. The strongest peak of energy loss can lie far higher. Over 8 eV ε₁ often grazes zero, so the plasmon can be many eV wide, and another zero could have counted. Its energy hasn't been tested against measurement."], "structure": {"cell": {"a": 4.097, "c": 11.091}, "sites": [["Ca", "2a", 0, 0, 0], ["Ti", "2c", 0, 0.5, 0.25], ["Ir", "4e", 0, 0, 0.3841], ["Al", "2d", 0, 0.5, 0.75]], "relaxed_in": "r²SCAN", "starting_structure": "a calculated one from the Alexandria database"}, "values": {"unscreened_plasma_energy_of_free_electrons_eV": 3.38, "least_unscreened_plasma_energy_over_polarisations_eV": 3.33, "polarisation_of_plasmon_and_onset": "none, as they are those of the mean ε", "lowest_plasmon_eV": 14.75, "interband_onset_eV": null, "reflectance_percent": {"450 nm": 52, "550 nm": 46, "633 nm": 50, "650 nm": 50}, "permittivity_at_633_nm": {"ε1": 5.4, "ε2": 20}, "dip_in_reflectance": {"wavelength_nm": 740, "reflectance_percent": 44}, "interband_ε2": {"0.5 eV": 45, "0.75 eV": 32, "1 eV": 27, "1.25 eV": 26, "1.5 eV": 16, "2 eV": 19, "3 eV": 13, "5 eV": 7.8}, "colour_CIELAB": {"L*": 74, "a*": 4, "b*": -3, "C*": 5}, "sunlight_absorbed_by_an_opaque_piece_percent": 48, "daylight_through_a_10_nm_film_percent": 26, "width_of_hyperbolic_range_eV": 0.0, "absorption_of_a_small_sphere_in_water_um2_per_um3": {"400 to 700 nm": 13, "700 to 1350 nm": 6.2}, "mean_interband_ε2_from_800_to_2500_nm": 28}, "ground_state": {"method": "r²SCAN", "program": "dft", "energy_above_hull_meV_per_atom": 25, "magnetic_order": "none"}, "notes_on_the_results": {"notes": ["The free electrons' plasma energy is 3.38 eV (3.3 across c and 3.5 along c). The mean ε₁ first rises through zero at 0.83 eV, but with an ε₂ of 32 that is too damped to count as a plasmon. The lowest zero that is sharp, or has little loss, is the plasmon at 14.75 eV.", "Up to 8 eV, the mean ε₂ of the transitions between bands has a local peak of 22 at 2.7 eV. It is already over 1 at 0.3 eV, the lowest energy that is looked at, so no onset is given. A clear window, in which it stays under 1 just above the plasmon, is looked for only where the plasmon lies under 5 eV.", "At 633 nm, depending on the polarisation, it reflects 48% across c and 53% along c, a contrast of 5 points.", "Between 0.5 and 5 eV, a small sphere of it in water absorbs with its most prominent peak at 1.60 eV, where its cross-section for each volume is 9.4 μm² per μm³ and ε is 1.0 + 14i for the polarisation that absorbs most. By 5 eV that cross-section has risen further, to 67. The sphere's plasmon needs ε₁ near −3.5 and a small ε₂.", "From 3.26 eV to 3.97 eV, ε₁ is negative for one polarisation and positive for another, and that is the widest of several such stretches. But to count as hyperbolic it has to be larger in size than ε₂ in both, and no such range is 0.05 eV wide. Within that stretch it comes nearest at 3.59 eV, where ε is 3.7 + 14i across c and −5.4 + 19i along c."]}, "run_times": {"this_property": ["r²SCAN single point with independent-particle optics (5 atoms, 800 k-points, 400-point k-mesh for the optics, 79 bands, k·p interpolation between the k-points): 51 s on 4 vCPUs (AMD EPYC)."]}}